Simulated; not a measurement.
{"molecule": "PdF2", "what": "How palladium difluoride ionises, takes up an electron and breaks into ions, in the gas", "formula": "F2Pd", "about": "Each species is calculated as one molecule in vacuum, in its lowest form found. Molecules are chosen to fill series, and some have never been made.", "series": ["The ions of MF2, in the gas", "The ions of PdFX, in the gas", "The ions of PdX2, in the gas", "The ions of PdCp₂₋ₙFₙ, in the gas", "The ions of Pd(allyl)₂₋ₙFₙ, in the gas", "The ions of PdFₙ, in the gas", "The ions of PdF₂₋ₙ(acac)ₙ, in the gas", "The ions of PdF₂₋ₙ(hfac)ₙ, in the gas", "Ions by the loss of F from MF2, in the gas", "Ions by the loss of F from PdFX, in the gas", "Ions by the loss of X from PdFX, in the gas", "Ions by the loss of X from PdX2, in the gas", "Ions by the loss of F from PdFₙ, in the gas"], "method": {"program": "PySCF 2.15.1, with density fitting. Our own code converges most of its orbitals, by direct minimisation, moves the atoms, and does some of its sums in a faster order.", "structures": "Relaxed in ωB97X-D3(BJ) and def2-TZVP (def2-SVP on C and H past 12 atoms), with core potentials beyond Kr, and with diffuse s and p functions for an anion. Differences of its forces gave the harmonic vibrations. Hirshfeld's charges and spins rest on spherical, spin-restricted Hartree–Fock atoms in their ground configurations, with fractional fillings.", "search": "A neutral's shapes, conformers and spins were searched with the learned potential OrbMol-v2, and then with DFT. Each ion was relaxed in its likely spins, first in def2-SVP, from the neutral's structure, from forms that the potential proposed and, with up to 8 atoms, from stretched and bent ones. It's the lowest form that any start reached, even if its bonds changed. Other isomers weren't searched for, and may lie lower.", "energies": "Differences of single points on those structures, with all electrons and scalar relativity (X2C), in x2c-TZVPPall with diffuse s, p and d functions (on H, x2c-TZVPall with a diffuse s). Each electronic state is the lowest found in ωB97X-D3(BJ), and the other methods start from it. Open shells are unrestricted, and so is a singlet where that was found to lower it. The main method is ωB97M-V, whose VV10 term is added after convergence, and B2GP-PLYP is a double hybrid. Each species has the spin that is lowest in ωB97M-V, unless all three other functionals put another lower. PBE0, and r²SCAN more so, tend to spread a hole or an extra electron too widely, which makes such ions too stable. An anion counts only if it holds its electron, in ωB97M-V and at its own structure, since the energy of one that doesn't depends on the basis.", "CCSD(T)": "On BHandHLYP's determinant of the same state, in x2c-QZVPPall with diffuse s to f functions (on H, x2c-TZVPPall with diffuse s and p). The empty orbitals are cut to the natural ones with fillings over about 10⁻⁴, and MP2 adds the rest. The valence is correlated, with the outer core of groups 1 to 12 and the filled d shell of groups 13 and 14. It isn't extrapolated to a complete basis.", "shared_terms": "Every method's value includes the same spin–orbit shift, from two-component X2C with Boettger's screening, in a split-valence basis, with 30% exact and 70% non-collinear Slater exchange, whose spin part is scaled where a transition metal's spin would otherwise change. In tests that scaling itself lowered a state by up to 0.14 eV (2% of an ionisation energy), and which states had it isn't recorded. The shift can also miss much of a degenerate level's lowering, which matters most in small radicals of heavy metals. Adiabatic values and thresholds are for 0 K, with the same unscaled zero-point energies. Vertical ones have none. An affinity is positive where the anion lies below the neutral.", "neutrals_whose_search_was_refined_in_PBE0-D3(BJ)_in_dft": ["PdF2", "PdF"]}, "checks_against_measurements": ["On 24 measured vertical ionisation energies of transition metals' compounds (d⁰ and d¹⁰ halides and oxides, metallocenes and two carbonyls), ωB97M-V is off by a mean of 0.22 eV (2.3%), which passes the limit of 5% that was set beforehand, as do its trends. It had no case like this one, so this counts as unchecked.", "On 23 measured adiabatic ionisation energies of transition metals' compounds (small oxides, carbonyls, Cp compounds and three monofluorides), ωB97M-V is off by a mean of 0.22 eV (2.9%), which passes the limit of 5% that was set beforehand, as do its trends. It had no case like this one, so this counts as unchecked.", "On 36 measured adiabatic electron affinities of transition metals' compounds (mostly oxides and carbonyls, with only two halides), ωB97M-V is off by a mean of 0.20 eV (9.8%), which passes the limit of 12% that was set beforehand, as do its trends. It had no case like this one, so this counts as unchecked.", "On 14 measured vertical detachment energies (two thirds of them of metal halides' closed-shell anions), ωB97M-V is off by a mean of 0.13 eV (2.7%), but that is too few to judge. It gave no value for 1 more. Its mean signed error is -2.0%, and its largest is 0.22 eV. Its differences between related molecules are 17% off, and 5 of the 5 that are clearly not zero have the right sign. The other methods' mean errors are PBE0-D3(BJ) 11.1% on 14, r²SCAN-D4 15.0% on 14, B2GP-PLYP-D3(BJ) 5.4% on 14, CCSD(T) 1.2% on 14.", "On 16 measured thresholds of dissociative ionisation (of halomethanes, three hydrides and three carbonyls), ωB97M-V is off by a mean of 0.25 eV (2.1%), which passes the limit of 3% that was set beforehand, as do its trends. It had no case like this one, so this counts as unchecked.", "Vertical affinities and the other thresholds have no check of their own."], "check_of_the_search": "120 of these molecules, of up to 25 atoms, were drawn at random and calculated again from other starts, with twice the search. Of 63 main-group ones, 59 kept their ionisation energies and adiabatic affinity within 0.05 eV (about 0.5% of an ionisation energy), and in 1 a value changed by over 0.2 eV or only one search found the ion. Of 57 with a transition metal, 54 kept their ionisation energies and adiabatic affinity within 0.05 eV (about 0.5% of an ionisation energy), and in none a value changed by over 0.2 eV or only one search found the ion.", "check_in_a_second_code": "Psi4 1.11 repeated ωB97M-V's single points for 56 small molecules drawn at random, from its own first guess and with no search for the electronic state. Of 99 adiabatic ionisation energies and affinities, 88 agree within 0.02 eV (about 0.2% of an ionisation energy, or 1% of an affinity), and 9 differ by over 0.1 eV. In 8 of those Psi4's total energies are the higher, as they would be if it stopped in a higher state. The median difference is 0.3 meV. ", "doubts": ["Some of these results are doubtful; see the notes after them."], "ionisation": {"vertical_ionisation_energy": {"eV": {"ωB97M-V": 11.85, "PBE0-D3(BJ)": 11.59, "r²SCAN-D4": 11.16, "B2GP-PLYP-D3(BJ)": 11.56, "CCSD(T)": 11.74}, "agreement": "They agree on its sign, and span 0.69 eV (6% of ωB97M-V's).", "of_which_eV": {"spin–orbit": 0.04}}, "adiabatic_ionisation_energy": {"eV": {"ωB97M-V": 11.64, "PBE0-D3(BJ)": 11.4, "r²SCAN-D4": 11.05, "B2GP-PLYP-D3(BJ)": 11.42, "CCSD(T)": 11.56}, "agreement": "They agree on its sign, and span 0.59 eV (5% of ωB97M-V's).", "of_which_eV": {"zero-point": 0.02, "spin–orbit": 0.03}}, "the_ion's_relaxation_from_the_neutral's_structure_in_ωB97M-V_eV": -0.22, "the_orbital_that_is_emptied_in_ωB97M-V": {"percent_on": {"Pd 4d": 57, "F 2p": 42}, "rms_radius_Å": 1.4, "without_that_electron_it_is_a": "quartet"}}, "attachment": {"vertical_electron_affinity": {"eV": {"ωB97M-V": 3.2, "PBE0-D3(BJ)": 3.06, "r²SCAN-D4": 2.97, "B2GP-PLYP-D3(BJ)": 3.32, "CCSD(T)": 3.27}, "agreement": "They agree on its sign, and span 0.35 eV (11% of ωB97M-V's).", "of_which_eV": {"spin–orbit": 0.02}}, "adiabatic_electron_affinity": {"eV": {"ωB97M-V": 3.52, "PBE0-D3(BJ)": 3.3, "r²SCAN-D4": 3.11, "B2GP-PLYP-D3(BJ)": 3.58, "CCSD(T)": 3.52}, "agreement": "They agree on its sign, and span 0.47 eV (13% of ωB97M-V's).", "of_which_eV": {"zero-point": 0.01, "spin–orbit": 0.0}}, "anion's_vertical_detachment_energy": {"eV": {"ωB97M-V": 3.93, "PBE0-D3(BJ)": 3.74, "r²SCAN-D4": 3.48, "B2GP-PLYP-D3(BJ)": 4.04, "CCSD(T)": 3.97}, "agreement": "They agree on its sign, and span 0.56 eV (14% of ωB97M-V's).", "of_which_eV": {"spin–orbit": 0.01}}, "the_ion's_relaxation_from_the_neutral's_structure_in_ωB97M-V_eV": -0.33, "the_extra_electron's_orbital_in_the_relaxed_anion_in_ωB97M-V": {"percent_on": {"Pd 4d": 72, "F 2p": 26}, "rms_radius_Å": 1.3, "without_that_electron_it_is_a": "triplet"}}, "breaking": {"a_threshold_is": "The least energy that an electron has to bring, for two parts at rest in their lowest forms. An ion can appear later than that, since no barrier or rate of breaking is calculated, and attachment happens only at the molecule's resonances, which aren't calculated either. A negative threshold means that the step gives out energy. To break a bond into neutrals or an ion pair, an electron usually has to excite the molecule first, which can take several eV more than the energy given. Only the breaks that are listed were calculated, and another, such as one within a ligand or the loss of H2 or HX, may need less.", "breaks": [{"parts": [{"species": "PdF", "name": "palladium monofluoride", "spins": {"PdF": "doublet"}, "notes": ["Its ions weren't calculated here."]}, {"species": "F", "name": "fluorine atom", "spins": {"F": "doublet", "F⁺": "triplet", "F⁻": "singlet"}, "in_ωB97M-V_eV": {"adiabatic ionisation energy": 17.43, "adiabatic electron affinity": 3.34}}], "thresholds": [{"bond dissociation energy at 0 K": "PdF2 → PdF + F", "eV": {"ωB97M-V": 2.94, "PBE0-D3(BJ)": 3.07, "r²SCAN-D4": 3.5, "B2GP-PLYP-D3(BJ)": 2.94, "CCSD(T)": 3.05}, "agreement": "They agree on its sign, and span 0.56 eV (19% of ωB97M-V's).", "of_which_eV": {"zero-point": -0.05, "spin–orbit": 0.05}}, {"dissociative ionisation": "e⁻ + PdF2 → PdF + F⁺ + 2 e⁻", "eV": {"ωB97M-V": 20.37, "PBE0-D3(BJ)": 20.5, "r²SCAN-D4": 21.02, "B2GP-PLYP-D3(BJ)": 20.31, "CCSD(T)": 20.38}, "agreement": "They agree on its sign, and span 0.71 eV (3% of ωB97M-V's).", "of_which_eV": {"zero-point": -0.05, "spin–orbit": 0.05}, "dissociation_energy_of_PdF2⁺_into_these_in_ωB97M-V_eV": 8.73}, {"dissociative attachment": "e⁻ + PdF2 → PdF + F⁻", "eV": {"ωB97M-V": -0.4, "PBE0-D3(BJ)": -0.15, "r²SCAN-D4": 0.21, "B2GP-PLYP-D3(BJ)": -0.42, "CCSD(T)": -0.29}, "agreement": "They disagree on its sign, and span 0.63 eV (158% of ωB97M-V's).", "of_which_eV": {"zero-point": -0.05, "spin–orbit": 0.05}, "dissociation_energy_of_PdF2⁻_into_these_in_ωB97M-V_eV": 3.13}]}], "notes": ["Some or all of the channels that give an ion of PdF are missing here, and they may need much less than those given."]}, "structures": [{"species": "PdF2", "spin": "triplet", "⟨S²⟩_in_ωB97M-V": 2.0, "spins_relaxed": ["singlet", "triplet"], "electronic_energies_of_other_low_spins_over_this_one_eV": {"singlet": {"ωB97M-V": 0.04, "PBE0-D3(BJ)": 0.11, "r²SCAN-D4": 0.15, "B2GP-PLYP-D3(BJ)": 0.1, "note": "This is a mixture of spins (⟨S²⟩ is 0.50 in ωB97M-V), so the pure singlet's gap may differ much."}}, "in_ωB97X-D3(BJ)": {"parts": [{"part": "Pd", "count": 1, "Hirshfeld_charge_e": 0.8, "Hirshfeld_spin": 1.58}, {"part": "F", "count": 2, "distances_Å": {"Pd–F": 1.872}, "Hirshfeld_charge_e": -0.4, "Hirshfeld_spin": 0.21}], "angles_degrees": {"F–Pd–F": [180]}, "zero_point_energy_eV": 0.088, "harmonic_wavenumbers_cm⁻¹": "13 145 593 666", "atoms_Å": "Pd 0.000 0.000 0.000; F 1.751 -0.159 0.643; F -1.751 0.160 -0.642"}}, {"species": "PdF2⁺", "spin": "quartet", "⟨S²⟩_in_ωB97M-V": 3.76, "spins_relaxed": ["doublet", "quartet"], "electronic_energies_of_other_low_spins_over_this_one_eV": {"doublet": {"ωB97M-V": 0.04, "PBE0-D3(BJ)": 0.13, "r²SCAN-D4": 0.18, "B2GP-PLYP-D3(BJ)": 0.14}}, "starts_relaxed": {"by the learned potential": 36, "by DFT": 13}, "in_ωB97X-D3(BJ)": {"parts": [{"part": "Pd", "count": 1, "Hirshfeld_charge_e": 1.25, "Hirshfeld_spin": 1.97}, {"part": "F", "count": 2, "distances_Å": {"Pd–F": 1.784}, "Hirshfeld_charge_e": -0.12, "Hirshfeld_spin": 0.52}], "angles_degrees": {"F–Pd–F": [180]}, "zero_point_energy_eV": 0.104, "harmonic_wavenumbers_cm⁻¹": "94 97 691 797", "atoms_Å": "Pd 0.000 0.000 0.000; F 1.657 -0.149 0.645; F -1.657 0.150 -0.644"}}, {"species": "PdF2⁻", "spin": "doublet", "⟨S²⟩_in_ωB97M-V": 0.75, "starts_relaxed": {"by the learned potential": 20, "by DFT": 6}, "in_ωB97X-D3(BJ)": {"parts": [{"part": "Pd", "count": 1, "Hirshfeld_charge_e": 0.26, "Hirshfeld_spin": 0.95}, {"part": "F", "count": 2, "distances_Å": {"Pd–F": 2.019}, "Hirshfeld_charge_e": -0.63, "Hirshfeld_spin": 0.02}], "angles_degrees": {"F–Pd–F": [180]}, "zero_point_energy_eV": 0.074, "harmonic_wavenumbers_cm⁻¹": "156 157 420 463", "atoms_Å": "Pd 0.000 0.000 0.000; F 1.880 -0.160 0.718; F -1.878 0.161 -0.722"}}], "notes_on_the_results": {"doubts": ["The singlet of PdF2 lies too close to its triplet to be sure of its spin.", "The doublet of PdF2⁺ lies too close to its quartet to be sure of its spin.", "In r²SCAN-D4, PdF2⁻ at the neutral's structure slid away from the electronic state that it started in."]}, "run_times": ["ωB97X-D3(BJ) relaxations of a neutral species, with its vibrations, and its single points in four functionals and with spin–orbit coupling, and its ions at that structure, its Hartree–Fock orbitals and its dipole in small fields, in PySCF, 2 runs (1 to 3 atoms): 14 to 410 s each on 4 vCPUs (AMD EPYC).", "CCSD(T) in a quadruple-zeta basis, in PySCF, 7 runs (2 to 3 atoms): 119 to 306 s each on 8 vCPUs (AMD EPYC).", "search over the ions' shapes, conformers and spins, with the learned potential OrbMol-v2 (3 atoms): 17 s on 4 vCPUs (AMD EPYC).", "ωB97X-D3(BJ) relaxations of a cation, with its vibrations, and its single points in four functionals and with spin–orbit coupling, in PySCF, 2 runs (1 to 3 atoms): 10 to 345 s each on 4 vCPUs (AMD EPYC).", "ωB97X-D3(BJ) relaxations of an anion, with its vibrations, and its single points in four functionals and with spin–orbit coupling, in PySCF, 2 runs (1 to 3 atoms): 13 to 394 s each on 4 vCPUs (AMD EPYC).", "ωB97X-D3(BJ) relaxations of a neutral species, with its vibrations, and its single points in four functionals and with spin–orbit coupling, in PySCF (2 atoms): 66 s on 4 vCPUs (AMD EPYC).", "CCSD(T) in a quadruple-zeta basis, in PySCF, 3 runs (1 atoms): 7 to 8 s each on 4 vCPUs (AMD EPYC)."]}